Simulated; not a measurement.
{"formula": "Cs3KAg2H6", "space_group": "P-3m1", "property": "relaxed structure and formation energy", "method": {"name": "r²SCAN+rVV10", "program": "dft"}, "notes": ["The hull is built from a list of measured and predicted phases of these elements, in the same method. Most of those were relaxed by a learned potential and then loosely by DFT, which in a few left the potential's cell as it was.", "In our tests the cohesive energies of 22 transition metals missed by 0.4 eV per atom on average, and a compound carries its elements' errors in proportion.", "The formation energy leaves out zero-point energy, which matters with so much hydrogen.", "A label such as Cs1 counts that element's sites, in the structure's order.", "The formation energy is relative to bcc Cs, bcc K, fcc Ag and H₂ molecules.", "Our list of phases has no other structure of this formula, so none was compared.", "The gap in r²SCAN+rVV10 is typically 20 to 30% too narrow, by our tests."], "structure": {"cell": {"a": 6.695, "c": 7.516}, "sites": [["Cs", "1a", 0, 0, 0], ["Cs", "2d", "1/3", "2/3", 0.2759], ["K", "1b", 0, 0, 0.5], ["Ag", "2d", "1/3", "2/3", 0.7287], ["H", "6i", 0.1809, 0.8191, 0.7227]], "relaxed_in": "r²SCAN+rVV10", "before_relaxation": {"source": "a calculated one from the Alexandria database", "space_group": "P-3m1", "cell": {"a": 6.704, "c": 7.89}, "sites": [["Cs", "1a", 0, 0, 0], ["Cs", "2d", "1/3", "2/3", 0.2894], ["K", "1b", 0, 0, 0.5], ["Ag", "2d", "1/3", "2/3", 0.729], ["H", "6i", 0.179, 0.821, 0.7234]]}}, "values": {"formation_energy_eV_per_atom": -0.182, "energy_above_hull_meV_per_atom": 21, "cohesive_energy_eV_per_atom": 2.15, "band_gap_eV": 2.35, "gap_is_direct": false, "least_direct_gap_eV": 2.73, "density_g_per_cm3": 3.75, "volume_Å3_per_atom": 24.32, "magnetic_order": "none", "dimensions_of_bonding": 3, "is_polar": false, "nearest_neighbours_Å": {"Ag–H": 1.77, "K–H": 2.68, "Cs–H": 2.96}, "neighbours": {"Cs1": "6 H at 2.96 Å [CsH₆ octahedron, angles 76 to 104°]", "Cs2": "9 H (6 at 3.35 and 3 at 3.79 Å) and 1 Ag at 3.40 Å", "K": "6 H at 2.68 Å [KH₆ octahedron, angles 85 to 95°]", "Ag": "3 H at 1.77 Å [AgH₃ trigonal plane]", "H": "1 Ag at 1.77 Å, 1 K at 2.68 Å and 4 Cs (1 at 2.96, 2 at 3.35 and 1 at 3.79 Å)"}, "shortest_distances_of_other_pairs_Å": {"Cs–K": 3.76}, "lowest_mixture_of_other_formulas": [{"formula": "CsH", "space_group": "Pm-3m", "share_of_atoms": 0.5, "formation_energy_eV_per_atom": -0.3, "structure_is_from": "the Materials Project"}, {"formula": "K2AgH3", "space_group": "Cmce", "share_of_atoms": 0.25, "formation_energy_eV_per_atom": -0.211, "structure_is_by_analogy": true}, {"formula": "H2", "space_group": "I4/mmm", "share_of_atoms": 0.125, "formation_energy_eV_per_atom": -0.004, "structure_is_from": "the Materials Project"}, {"formula": "Ag", "share_of_atoms": 0.125}], "energy_above_that_mixture_meV_per_atom": 21}, "notes_on_the_results": {"notes": ["DFT reaches this structure both by itself and after a learned potential has taken the relaxation's first steps. No distortion of lower symmetry was looked for, except any that an order of spins or orbitals brings, so the crystal may be unstable against one.", "The CsH in the mixture lies 7 meV per atom below a measured form, which is in space group Fm-3m (COD 9008622).", "No moments survive from a start with parallel spins.", "The band gap is indirect, from K to A. The least direct gap lies at L."], "on_the_method": {"known_error": "On compounds with a large volume per atom in our tests, it missed measured formation enthalpies by 0.06 eV per atom and volumes by 1.7% on average. Its competing phases and elements may have used any of our builds. Put on one zero, their energies agreed within 0.13 meV per atom in nine of ten, but about one magnetic run in fifty ended in another state."}}, "run_times": {"relaxation_and_ground_state": ["The learned potential PET-MAD, first guess at the structure, which DFT may not use (12 atoms): 21 s on 4 vCPUs (Intel Xeon).", "r²SCAN+rVV10 single point, 3 runs (12 atoms): from 11 s to 14 s (both of those: 36 k-points, spin-polarised) on 4 vCPUs (Intel Xeon), summing to 38 s.", "r²SCAN+rVV10 relaxation, 2 runs (12 atoms): 15 s (18 k-points, 4 steps) and 24 s (36 k-points, 6 steps) on 4 vCPUs (Intel Xeon).", "r²SCAN+rVV10 single point with band energies (12 atoms, 36 k-points, bands at 40 k-points): 5 s on 16 vCPUs (AMD EPYC).", "r²SCAN+rVV10 single point with band energies (12 atoms, 36 k-points, bands at 20 k-points): 16 s on 4 vCPUs (Intel Xeon).", "Together these used 8.9 vCPU-minutes."]}}